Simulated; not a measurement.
{"formula": "Sc2Te5O13", "space_group": "P-1", "property": "lattice thermal conductivity", "of": {"temperature_K": 600}, "method": {"name": "the phonons' Boltzmann equation with three-phonon, four-phonon and isotope scattering, and wave-like tunnelling between branches, on forces from r²SCAN+rVV10", "program": "The DFT code, phono3py 4.13 and FourPhonon 1.3, with our own scripts for the force constants", "known_error": "In our test of r²SCAN near 300 K on 7 crystals with such strongly damped phonons, it was typically a factor of 1.4 from the measured value, and mostly too low."}, "notes": ["The crystal is taken as perfectly ordered, and any mixing of its elements on one kind of site, as in a solid solution, would usually lower the conductivity, and greatly if their masses differ widely.", "The conductivity is a mean over directions, for the perfect lattice as it is at 0 K, whether or not that survives to this temperature.", "The force constants were fitted to the forces in 142 randomly displaced supercells, with Born charges found by perturbation theory with r²SCAN.", "The strongest bonds set the cubic forces' share, which says little of a loosely held atom.", "The carriers' medians are weighted by the heat that each mode carries, and that of the free path needn't be the product of the other two. These medians follow whichever modes still carry the heat, so more scattering can raise them.", "Branches are counted from the lowest at each wavevector.", "The phonons' mesh has 105 wavevectors, and a listed mode's share of the heat is that of all its equivalent wavevectors together. The modes nearest Γ also stand for the longer waves that the mesh misses, so their shares, and those of the lowest frequencies, depend on the mesh.", "Tunnelling between branches is in the conductivity, and is left out of the shares of the heat and of the medians.", "An element's sites are numbered in the order in which the structure lists them.", "Wavevectors q are in the reciprocal axes of the conventional cell.", "The values leave out spin–orbit coupling.", "The remaining notes are on the crystal's structure and ground state.", "The gap in r²SCAN+rVV10 is typically 20 to 30% too narrow, by our tests."], "caution": "Some of these results are doubtful; see the notes after them.", "structure": {"cell": {"a": 6.598, "b": 8.531, "c": 10.371, "alpha": 86.46, "beta": 86.27, "gamma": 74.06}, "sites": [["Sc", "2i", 0.0105, 0.2548, 0.2463], ["Sc", "2i", 0.4478, 0.9563, 0.8093], ["Te", "2i", 0.1432, 0.86, 0.0991], ["Te", "2i", 0.1648, 0.2983, 0.6374], ["Te", "2i", 0.2657, 0.8984, 0.478], ["Te", "2i", 0.2888, 0.3813, 0.9745], ["Te", "2i", 0.4545, 0.4114, 0.2992], ["O", "2i", 0.0256, 0.8543, 0.5666], ["O", "2i", 0.0471, 0.3286, 0.0509], ["O", "2i", 0.0673, 0.7721, 0.2827], ["O", "2i", 0.0785, 0.5126, 0.6962], ["O", "2i", 0.1422, 0.0022, 0.9111], ["O", "2i", 0.2301, 0.0171, 0.1844], ["O", "2i", 0.3051, 0.7309, 0.7784], ["O", "2i", 0.3192, 0.2444, 0.2915], ["O", "2i", 0.3367, 0.0072, 0.6148], ["O", "2i", 0.3543, 0.2178, 0.7703], ["O", "2i", 0.3504, 0.4932, 0.1171], ["O", "2i", 0.449, 0.6854, 0.5193], ["O", "2i", 0.4794, 0.1763, 0.0152]], "relaxed_in": "r²SCAN+rVV10", "starting_structure": "a calculated one from the Materials Project"}, "values": {"conductivity_W_per_m_K": 1.4, "conductivity_by_axis_W_per_m_K": {"a": 1.7, "b": 1.3, "c": 1.2}, "principal_conductivities_W_per_m_K": [1.1, 1.4, 1.7], "isotopically_pure_conductivity_W_per_m_K": 1.4, "conductivity_in_100_nm_grains_W_per_m_K": 1.3, "conductivity_by_axis_within_one_100_nm_grain_W_per_m_K": {"a": 1.5, "b": 1.1, "c": 1.1}, "frequency_below_which_heat_is_carried_in_100_nm_grains_cm-1": {"50%": 41, "90%": 213}, "percent_of_heat_by_the_lowest_three_branches_in_100_nm_grains": 67, "lattice_thermal_diffusivity_mm2_per_s": 0.51, "isochoric_heat_capacity_MJ_per_m3_K": 2.75, "heat_carriers": {"median_free_path_nm": 14, "median_speed_km_per_s": 2.4, "median_lifetime_ps": 5.1, "percent_of_heat_capacity_that_carries_half_the_heat": 0.41}, "frequency_below_which_heat_is_carried_cm-1": {"50%": 39, "90%": 164}, "percent_of_heat_by_frequency_cm-1": {"0 to 50": 67, "50 to 100": 19, "100 to 150": 4, "150 to 200": 2, "200 to 250": 2, "250 to 300": 1, "300 to 350": 1, "over 350": 5}, "percent_of_heat_by_branch": {"1": 24, "2": 29, "3": 18, "4": 5, "5": 2, "6": 2, "7 to 120": 20}, "modes_that_carry_the_most_heat": [{"branch": 2, "at": "q = (1/7, 0, 0)", "equivalent_wavevectors": 2, "frequency_cm-1": 23, "speed_km_per_s": 3.0, "lifetime_ps": 22, "percent_of_heat": 4.9}, {"branch": 3, "at": "q = (1/7, 0, 0)", "equivalent_wavevectors": 2, "frequency_cm-1": 37, "speed_km_per_s": 4.6, "lifetime_ps": 9.0, "percent_of_heat": 4.8}, {"branch": 3, "at": "q = (0, 1/5, 0)", "equivalent_wavevectors": 2, "frequency_cm-1": 37, "speed_km_per_s": 4.2, "lifetime_ps": 8.3, "percent_of_heat": 4.2}, {"branch": 1, "at": "q = (0, 0, 1/3)", "equivalent_wavevectors": 2, "frequency_cm-1": 24, "speed_km_per_s": 2.4, "lifetime_ps": 14, "percent_of_heat": 3.6}, {"branch": 2, "at": "q = (0, 0, 1/3)", "equivalent_wavevectors": 2, "frequency_cm-1": 29, "speed_km_per_s": 2.6, "lifetime_ps": 11, "percent_of_heat": 3.2}, {"branch": 2, "at": "q = (1/7, 1/5, 0)", "equivalent_wavevectors": 2, "frequency_cm-1": 26, "speed_km_per_s": 2.9, "lifetime_ps": 12, "percent_of_heat": 2.9}, {"branch": 3, "at": "q = (0, 0, 1/3)", "equivalent_wavevectors": 2, "frequency_cm-1": 41, "speed_km_per_s": 3.3, "lifetime_ps": 5.7, "percent_of_heat": 2.7}, {"branch": 1, "at": "q = (0, 1/5, 0)", "equivalent_wavevectors": 2, "frequency_cm-1": 19, "speed_km_per_s": 2.4, "lifetime_ps": 17, "percent_of_heat": 2.7}], "heat_capacity_weighted_anharmonic_linewidth_percent_of_frequency": 5.7, "cubic_forces_at_classical_thermal_displacements_percent_of_harmonic": 21, "four_phonon_percent_of_heat_carrying_phonons_scattering": 14, "tunnelling_percent_of_conductivity": 44}, "ground_state": {"method": "r²SCAN+rVV10", "program": "dft", "energy_above_hull_meV_per_atom": 0, "magnetic_order": "none"}, "notes_on_the_results": {"notes": ["The direction of the lowest principal value lies 33° from c.", "The conductivity would be 9% higher without four-phonon scattering, and unchanged in the relaxation-time approximation.", "Our own correction for the longest sound waves, which phono3py's mesh samples poorly, gives 12% of the conductivity.", "The grains' walls are taken to scatter every phonon. The conductivity in grains includes 0.61 W/(m K) of tunnelling, which was calculated again with the walls' scattering added to the modes' widths. The values by axis within one grain include tunnelling.", "Tunnelling isn't calculated again for the mean values without four-phonon scattering and with one isotope of each element, but is held at 0.61 W/(m K).", "By the fitted force constants, the lowest optical mode at Γ is 60 cm⁻¹, with 68% of its kinetic energy on Te (34% on Te5 and 14% on Te2), 19% on O and 13% on Sc; and the lowest mode of the waves that double the cell, at q = (0, 0, 1/2), is 34 cm⁻¹, moving the atoms mostly along b, with 70% of its kinetic energy on Te (23% on Te4 and 17% on Te1) and 21% on O. Under 40 cm⁻¹ the fit can be off by tens of cm⁻¹, and can hide a weak instability. A mode can be low because its atoms are heavy, so these shares needn't show which atom is held most loosely.", "At 600 K its phonons are strongly damped. Heat then also shifts their frequencies, which is left out, and can change the value by a third or more.", "A separate calculation of its harmonic spectrum, by frozen waves, found no imaginary mode at its own wavevectors."]}, "run_times": {"this_property": ["Drawing of randomly displaced supercells: 8 s on 4 vCPUs (AMD EPYC).", "r²SCAN+rVV10 single point, 146 runs: from 6 s (120 atoms, 1 k-point) to 45 s (200 atoms, 4 k-points) on 16 vCPUs, summing to 48 min.", "r²SCAN DFPT permittivity and Born charges with their ground state (40 atoms, 18 k-points, further k-points of its own for the field's response): 37 s on 16 vCPUs (AMD EPYC).", "phono3py and FourPhonon, phonon Boltzmann transport with three-phonon scattering and randomly sampled four-phonon processes, after a fit of force constants to given forces (40 atoms, 105 three-phonon q-points): 58 min on 16 vCPUs (AMD EPYC).", "Together these used 29 vCPU-hours."]}}